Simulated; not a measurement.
{"formula": "Cs2TcCl2F4", "space_group": "C2/m", "property": "refractive index and optical absorption", "method": {"name": "r²SCAN+rVV10 by independent particles, moved to HSE06's gap, without excitons, local fields, phonons or spin–orbit coupling", "program": "dft", "known_error": "We have no test on magnets, and in our tests on 54 other crystals with direct gaps over 1.2 eV, it missed the refractive index measured below the gap by 3% on average."}, "notes": ["In a magnet one shift for all transitions is crude, and those within an ion's own shell, which colour many such crystals, are missing.", "The onsets share the error of HSE06's gap. In our one test on a magnet of a 4d or 5d metal HSE06's gap was about 2 eV wider than the measured one, and in 44 magnetic insulators of 3d metals it missed by 0.7 eV on average.", "The remaining notes are on the crystal's structure and ground state.", "Without a U, the gap in r²SCAN+rVV10 of a compound with moments on an open d shell can be several times too narrow.", "r²SCAN+rVV10 can choose the wrong magnetic order, or give one to a crystal that really has none."], "values": {"refractive_index_at_long_wavelengths": 1.68, "electronic_permittivity": 2.82, "refractive_index_at_589_nm": 1.7, "refractive_index_at_589_nm_by_polarisation": {"at 45° from c": 1.63, "along b": 1.66, "at 41° from a": 1.82}, "birefringence_at_long_wavelengths": 0.169, "birefringence_at_589_nm": 0.189, "abbe_number": 39, "onset_of_direct_absorption_at_1_per_μm_eV": 3.93, "onset_above_band_gap_eV": 0.01, "onset_of_direct_absorption_at_10_per_μm_eV": 5.51, "direct_absorption_at_589_nm_per_μm": 0, "efficiency_of_an_ideal_solar_cell_0.5_μm_thick_by_direct_absorption_percent": 0.0}, "structure": {"cell": {"a": 10.822, "b": 6.778, "c": 5.522, "beta": 86.47}, "sites": [["Cs", "4i", 0.3517, 0, 0.7518], ["Tc", "2a", 0, 0, 0], ["Cl", "4i", 0.1532, 0, 0.2846], ["F", "8j", 0.0894, 0.2099, 0.8235]], "relaxed_in": "r²SCAN+rVV10", "starting_structure": "a calculated one from the Alexandria database"}, "ground_state": {"method": "r²SCAN+rVV10", "program": "dft", "energy_above_hull_meV_per_atom": 53, "magnetic_order": "antiferromagnetic"}, "notes_on_the_results": {"notes": ["Every transition is moved up by 1.52 eV, which makes the least direct gap 3.93 eV, as in HSE06. That is also its band gap, to within 0.02 eV.", "The transition across r²SCAN+rVV10's least direct gap is forbidden or nearly so: its Kane energy 2|p|²/m is under 0.01 eV. The first transition at that point whose mean Kane energy is 1 eV or more lies 3.02 eV higher.", "Some polarisation reaches 1 per μm at 3.93 eV, and at 4.14 eV all of them do, a spread of 0.21 eV. The first polarisation lies at 11° from c and the last along b, 90° apart. In between, the strongest absorption falls back to 0.03 per μm, at 4.04 eV.", "Up to 11 eV, the mean ε₂, smoothed by 0.1 eV, has 7 peaks, of which the lowest in energy and the most prominent are 1.8 at 5.6 eV, 4.8 at 7.0 eV, 4.7 at 7.7 eV and 2.8 at 10.0 eV."]}, "run_times": {"this_property": ["HSE06 single point with band energies (18 atoms, 18 k-points, bands at 5 k-points, spin-polarised): 47 s on 16 vCPUs (Intel Xeon).", "r²SCAN+rVV10 single point with independent-particle optics (18 atoms, 96 k-points, 48-point k-mesh for the optics, 161 bands, k·p interpolation between the k-points, spin-polarised): 79 s on 16 vCPUs (Intel Xeon).", "r²SCAN+rVV10 single point with independent-particle optics (18 atoms, 96 k-points, 1 k-point for the optics, 41 empty bands, spin-polarised): 38 s on 16 vCPUs (Intel Xeon).", "Together these used 44 vCPU-minutes."]}}